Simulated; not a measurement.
{"formula": "Tl2Pa2Se5", "space_group": "Cmce", "property": "relaxed structure and formation energy", "method": {"name": "r²SCAN+rVV10", "program": "dft", "known_error": "On compounds of Pa to Cm in our tests, with or without rVV10, it missed over 50 measured formation enthalpies by 0.07 to 0.08 eV per atom and 147 volumes by 2.2% on average. Its competing phases and elements may have used any of our builds. Put on one zero, their energies agreed within 0.13 meV per atom in nine of ten, but about one magnetic run in fifty ended in another state."}, "notes": ["A learned potential took the relaxation's first steps, and DFT finished it. No distortion of lower symmetry was looked for, except any that an order of spins or orbitals brings, so the crystal may be unstable against one.", "The values with spin–orbit coupling rest on a further run, with no atom moved and the spins started along c. All the others leave it out. With Pa to Cm we haven't tested the coupling's effect on the formation energy against measurement, and it can differ much between functionals and between programs.", "The hull is built from a list of measured and predicted phases of these elements, in the same method. Most of those were relaxed by a learned potential and then loosely by DFT, which in a few left the potential's cell as it was.", "In our tests the cohesive energies of Th to Cm missed by up to 1 eV per atom.", "Without spin–orbit coupling, which lowers free atoms of Tl, Pb, Bi and Po, the cohesive energy is too high.", "A label such as Se1 counts that element's sites, in the structure's order.", "Our list of phases has no other structure of this formula, so none was compared.", "Few compounds of Pa have been made, so a missing competing phase is likelier than usual.", "A partly filled 5f shell has several states in r²SCAN, and a calculation can end in one that is up to 0.1 eV per atom above the lowest, with another gap and another ranking of the magnetic orders.", "The moments on protactinium are the spins alone, without the orbital moment, which opposes the spin and is usually as large or larger. The real moments on protactinium, and their order, may be quite different, or they may vanish.", "Protactinium has no stable isotope, so this crystal is radioactive.", "Its band edges weren't searched for again with spin–orbit coupling, so its gap with that may be too wide. Its two gaps alone don't show whether spin–orbit coupling has inverted the bands.", "With spin–orbit coupling a gap in r²SCAN+rVV10 is usually too narrow, unless the bands are inverted, so it needn't be nearer the real one than the gap without.", "r²SCAN+rVV10 can choose the wrong magnetic order, or give one to a crystal that really has none."], "values": {"formation_energy_eV_per_atom": -1.259, "energy_above_hull_meV_per_atom": 7, "cohesive_energy_eV_per_atom": 4.81, "band_gap_eV": 0.32, "gap_is_direct": true, "least_direct_gap_eV": 0.32, "density_g_per_cm3": 8.38, "volume_Å3_per_atom": 27.86, "magnetic_order": "antiferromagnetic", "kind_of_order_is_decided_in_this_method": true, "net_moment_μB_per_formula_unit": 0.0, "formation_energy_with_spin_orbit_eV_per_atom": -1.23, "band_gap_with_spin_orbit_eV": 0.12, "dimensions_of_bonding": 3, "is_polar": false, "nearest_neighbours_Å": {"Pa–Se": 2.87, "Tl–Se": 3.26}, "neighbours": {"Tl": "7 Se (1 at 3.26, 2 at 3.33 and 4 at 3.34 Å)", "Pa": "8 Se at 2.87 to 3.06 Å and 1 Pa at 3.48 Å", "Se1": "4 Pa (2 at 2.94 and 2 at 3.05 Å) and 2 Tl at 3.26 Å", "Se2": "3 Pa (1 at 2.87, 1 at 3.00 and 1 at 3.06 Å) and 3 Tl (1 at 3.33 and 2 at 3.34 Å)"}, "lowest_mixture_of_other_formulas": [{"formula": "Tl2PaSe3", "space_group": "Fddd", "share_of_atoms": 0.667, "formation_energy_eV_per_atom": -1.08, "structure_is_from": "Alexandria"}, {"formula": "PaSe2", "space_group": "Pnma", "share_of_atoms": 0.333, "formation_energy_eV_per_atom": -1.637, "structure_is_by_analogy": true}], "energy_above_that_mixture_meV_per_atom": 7}, "structure": {"cell": {"a": 15.997, "b": 7.922, "c": 7.914}, "sites": [["Tl", "8d", 0.2035, 0, 0], ["Pa", "8f", 0, 0.1605, 0.3498], ["Se", "4a", 0, 0, 0], ["Se", "16g", 0.1153, 0.1485, 0.6489]], "relaxed_in": "r²SCAN+rVV10", "before_relaxation": {"source": "a calculated one from the Open Quantum Materials Database", "space_group": "Cmce", "cell": {"a": 16.381, "b": 7.922, "c": 7.923}, "sites": [["Tl", "8d", 0.201, 0, 0], ["Pa", "8f", 0, 0.1565, 0.3434], ["Se", "4a", 0, 0, 0], ["Se", "16g", 0.1125, 0.1471, 0.6468]]}}, "notes_on_the_results": {"notes": ["Through its 7 Se, Tl shares faces with 4 Pa, edges with 4 Tl and 2 Pa, and corners with 5 Tl and 6 Pa. Through its 8 Se, Pa shares faces with 4 Tl and 5 Pa, edges with 2 Tl, and corners with 6 Tl and 2 Pa.", "The formation energy is relative to hcp Tl, tetragonal Pa and trigonal Se.", "The relaxed crystal is itself among the listed phases, one from OQMD.", "Against the structure on which the magnetic orders were first compared, the lowest one's relaxation shifts atoms by up to 0.06 Å.", "The band gap is direct, at Γ. r²SCAN puts the filled 5f levels of protactinium too high and the empty ones too low, so the real gap may be much wider than r²SCAN's."]}, "run_times": {"relaxation_and_ground_state": ["The learned potential PET-MAD, first guess at the structure, which DFT may not use (18 atoms): 19 s on 4 vCPUs (AMD EPYC).", "r²SCAN+rVV10 single point (18 atoms, 3×3×3 k-mesh, spin-polarised): 24 s on 4 vCPUs (AMD EPYC).", "r²SCAN+rVV10 single point, 14 runs (light settings): from 14 s (18 atoms, 90 k-points) to 82 s (36 atoms, 72 k-points, spin-polarised) on 16 vCPUs, summing to 9.7 min.", "r²SCAN+rVV10 relaxation, 4 runs (18 atoms, spin-polarised): from 21 s (90 k-points, 2 steps) to 78 s (90 k-points, 6 steps) on 16 vCPUs, summing to 2.7 min.", "r²SCAN+rVV10 single point (18 atoms, 90 k-points, spin-polarised, light settings): 97 s on 16 vCPUs (AMD EPYC).", "r²SCAN+rVV10 single point (72 atoms, 64 k-points, spin-polarised, light settings): 23 min on 32 vCPUs (AMD EPYC).", "r²SCAN+rVV10 single point with band energies, 3 runs (18 atoms, spin-polarised): from 21 s (36 k-points, bands at 12 k-points) to 74 s (90 k-points, bands at 5 k-points) on 16 vCPUs (Intel Xeon), summing to 2.8 min.", "r²SCAN+rVV10+SOC single point with band energies (18 atoms, 36 k-points, bands at 12 k-points): 50 s on 16 vCPUs (AMD EPYC).", "Together these used 17 vCPU-hours."]}}